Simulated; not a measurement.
{"formula": "Sr2FeAl3O8", "space_group": "P2_1", "property": "relaxed structure and formation energy", "method": {"name": "r²SCAN+U (U = 2.5 eV on Fe)", "program": "dft", "known_error": "On oxides and halides with a U in our tests, it missed measured formation enthalpies by 0.03 eV per atom and volumes by 1% on average. Its competing phases and elements may have used any of our builds. Put on one zero, their energies agreed within 0.13 meV per atom in nine of ten, but about one magnetic run in fifty ended in another state."}, "notes": ["A learned potential took the relaxation's first steps, and DFT finished it. No distortion of lower symmetry was looked for, except any that an order of spins or orbitals brings, so the crystal may be unstable against one.", "The hull is built from a list of measured and predicted phases of these elements, in the same method. Most of those were relaxed by a learned potential and then loosely by DFT, which in a few left the potential's cell as it was.", "The energies of the metals with a U, and of O₂, F₂ and Cl₂, each have a shift that is fitted to measured formation enthalpies.", "A label such as Sr1 counts that element's sites, in the structure's order.", "The formation energy is relative to fcc Sr (ferromagnetic in r²SCAN, unlike the real metal; the moments lower that metal by about 8 meV per Sr atom), Fe's fitted energy, fcc Al and O₂'s fitted energy.", "Our list of phases has no other structure of this formula, so none was compared.", "In our tests on oxides, the gap in r²SCAN with a U missed measured ones by 0.5 eV on average, and was about as often too wide as too narrow.", "r²SCAN+U can choose the wrong magnetic order, or give one to a crystal that really has none."], "caution": "Some of these results are doubtful; see the notes after them.", "structure": {"cell": {"a": 5.251, "b": 8.865, "c": 8.473, "beta": 93.91}, "sites": [["Sr", "2a", 0.194, 0, 0.0315], ["Sr", "2a", 0.2528, 0.0095, 0.4869], ["Fe", "2a", 0.2941, 0.3362, 0.8093], ["Al", "2a", 0.1934, 0.6746, 0.3257], ["Al", "2a", 0.2166, 0.6808, 0.7104], ["Al", "2a", 0.2759, 0.3485, 0.205], ["O", "2a", 0.0503, 0.8009, 0.8318], ["O", "2a", 0.0933, 0.4981, 0.7323], ["O", "2a", 0.0995, 0.1588, 0.7888], ["O", "2a", 0.1118, 0.7296, 0.5155], ["O", "2a", 0.3414, 0.4977, 0.3378], ["O", "2a", 0.365, 0.4044, 0.0172], ["O", "2a", 0.3834, 0.8247, 0.268], ["O", "2a", 0.4471, 0.1833, 0.2643]], "relaxed_in": "r²SCAN+U (U = 2.5 eV on Fe)", "before_relaxation": {"source": "a calculated one from the Materials Project", "space_group": "P2_1", "cell": {"a": 5.303, "b": 9.001, "c": 8.564, "beta": 93.93}, "sites": [["Sr", "2a", 0.2006, 0, 0.0295], ["Sr", "2a", 0.2507, 0.0105, 0.4859], ["Fe", "2a", 0.2894, 0.3399, 0.8072], ["Al", "2a", 0.1989, 0.6766, 0.3242], ["Al", "2a", 0.2199, 0.6853, 0.7095], ["Al", "2a", 0.2738, 0.3518, 0.205], ["O", "2a", 0.0545, 0.809, 0.8265], ["O", "2a", 0.0934, 0.5046, 0.7341], ["O", "2a", 0.0944, 0.1635, 0.7896], ["O", "2a", 0.1185, 0.7311, 0.514], ["O", "2a", 0.3464, 0.5011, 0.3362], ["O", "2a", 0.3609, 0.4044, 0.016], ["O", "2a", 0.3862, 0.8279, 0.2678], ["O", "2a", 0.4439, 0.1873, 0.2654]]}}, "values": {"formation_energy_eV_per_atom": -3.074, "energy_above_hull_meV_per_atom": 22, "band_gap_eV": 3.63, "gap_is_direct": true, "least_direct_gap_eV": 3.63, "density_g_per_cm3": 3.71, "volume_Å3_per_atom": 14.05, "magnetic_order": "antiferromagnetic", "kind_of_order_is_decided_in_this_method": false, "net_moment_μB_per_formula_unit": 0.0, "dimensions_of_bonding": 3, "is_polar": true, "nearest_neighbours_Å": {"Al–O": 1.75, "Fe–O": 1.86, "Sr–O": 2.51}, "neighbours": {"Sr1": "8 O at 2.51 to 3.21 Å [2 more O at 3.70 to 3.76 Å]", "Sr2": "7 O at 2.51 to 3.04 Å [1 more O at 3.55 Å]", "Fe": "4 O (1 at 1.86, 1 at 1.87 and 2 at 1.88 Å) [FeO₄ tetrahedron, angles 99 to 115°]", "Al1, Al2 and Al3": "4 O at 1.75 to 1.77 Å [AlO₄ tetrahedron, angles 103 to 117°]", "O1": "2 Al at 1.75 and 1.77 Å (124° apart) and 2 Sr at 2.52 and 3.21 Å", "O2 and O7": "1 Al at 1.75 to 1.76 Å, 1 Fe at 1.86 to 1.87 Å (Al–O–Fe 123 to 134°) and 2 Sr at 2.51 to 2.67 Å", "O3 and O6": "1 Al at 1.76 to 1.77 Å, 1 Fe at 1.88 Å (Al–O–Fe 116 to 135°) and 2 Sr (1 at 2.51 to 2.53 and 1 at 3.04 to 3.06 Å)", "O4 and O8": "2 Al at 1.76 to 1.77 Å (122 to 135° apart) and 2 Sr at 2.61 to 2.82 Å", "O5": "2 Al at 1.75 and 1.76 Å (125° apart) and 1 Sr at 2.52 Å"}, "shortest_distances_of_other_pairs_Å": {"Fe–Al": 3.08, "Al–Al": 3.09, "Sr–Al": 3.26, "Sr–Fe": 3.26, "Sr–Sr": 3.85}, "lowest_mixture_of_other_formulas": [{"formula": "SrAl2O4", "space_group": "P2_1", "share_of_atoms": 0.75, "formation_energy_eV_per_atom": -3.408, "structure_is_from": "the Materials Project"}, {"formula": "Sr2Fe2O5", "space_group": "Ima2", "share_of_atoms": 0.161, "formation_energy_eV_per_atom": -2.415}, {"formula": "Fe2O3", "space_group": "R-3c", "share_of_atoms": 0.089, "formation_energy_eV_per_atom": -1.703, "structure_is_from": "the Materials Project"}], "energy_above_that_mixture_meV_per_atom": 22}, "notes_on_the_results": {"notes": ["Through its 8 O, Sr1 shares a face with 1 Sr, edges with 2 Fe and 3 Al, and corners with 5 Sr, 1 Fe and 5 Al. Through its 7 O, Sr2 shares a face with 1 Sr, edges with 3 Al, and corners with 3 Sr, 3 Fe and 5 Al. Through its 4 O, Fe shares edges with 2 Sr, and corners with 4 Sr and 4 Al. Through its 4 O, Al1 shares edges with 2 Sr, and corners with 3 Sr, 2 Fe and 2 Al (Al–O–Al 125 to 135°). Through its 4 O, Al2 shares edges with 2 Sr, and corners with 4 Sr, 1 Fe and 3 Al (Al–O–Al 122 to 135°). Through its 4 O, Al3 shares edges with 2 Sr, and corners with 3 Sr, 1 Fe and 3 Al (Al–O–Al 122 to 125°).", "The magnetic order is undecided, since the lowest states are too close to rank with confidence.", "The gap depends on the order: in r²SCAN+U and on the same k-points, another state, with a net moment of 5.0 μB per formula unit, has a gap that is 0.11 eV narrower.", "Occupations of the d shells' natural orbitals, out of 1 for each spin, with U = 2.5 eV on Fe: Fe, majority 1.00 × 2, 0.99 × 3 and minority 0.22, 0.21, 0.20, 0.13, 0.11.", "The band gap is direct, at the zone-boundary point k = (0.5, 0.5, −0.5). The conduction bands are as low at the zone-boundary point k = (0.5, 0, 0), to within 0.01 eV. Here k is in the reciprocal axes of the conventional cell."]}, "run_times": {"relaxation_and_ground_state": ["The learned potential PET-OMat, first guess at the structure, which DFT may not use (28 atoms): 11 s on 4 vCPUs (AMD EPYC).", "r²SCAN+U single point, 19 runs: from 15 s (28 atoms, 16 k-points, spin-polarised, light settings) to 3.5 min (28 atoms, 108 k-points, spin-polarised) on 4 vCPUs, summing to 17 min.", "r²SCAN+U relaxation (28 atoms, 24 k-points, spin-polarised, 5 steps): 1.9 min on 4 vCPUs (Intel Xeon Platinum 8175M).", "r²SCAN+U single point with band energies (28 atoms, 108 k-points, bands at 101 k-points, spin-polarised): 7 s on one H100 GPU.", "r²SCAN+U single point with band energies (28 atoms, 108 k-points, bands at 86 k-points, spin-polarised): 77 s on 16 vCPUs (AMD EPYC).", "Together these used 97 vCPU-minutes and 7 s of an H100."]}}